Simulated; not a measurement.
{"formula": "LiGa(SeO4)2", "space_group": "C2/m", "property": "relaxed structure and formation energy", "method": {"name": "r²SCAN", "program": "dft", "known_error": "On oxides and halides in our tests, it missed measured formation enthalpies by 0.07 eV per atom and volumes by 1% on average. Its competing phases and elements may have used any of our builds. Put on one zero, their energies agreed within 0.13 meV per atom in nine of ten, but about one magnetic run in fifty ended in another state."}, "notes": ["The hull is built from a list of measured and predicted phases of these elements, in the same method. Most of those were relaxed by a learned potential and then loosely by DFT, which in a few left the potential's cell as it was.", "A label such as O1 counts that element's sites, in the structure's order.", "Through its 6 O, Li shares edges with 2 Ga, and corners with 6 Se. Through its 6 O, Ga shares edges with 2 Li, and corners with 6 Se. Through its 4 O, Se shares corners with 3 Li and 3 Ga.", "The formation energy is relative to bcc Li, α-Ga, trigonal Se and O₂ molecules.", "Our list of phases has no other structure of this formula, so none was compared.", "The gap in r²SCAN is typically 20 to 30% too narrow, by our tests."], "structure": {"cell": {"a": 8.071, "b": 5.388, "c": 6.548, "beta": 92.1}, "sites": [["Li", "2a", 0, 0, 0], ["Ga", "2c", 0, 0, 0.5], ["Se", "4i", 0.3479, 0, 0.2627], ["O", "4i", 0.2437, 0, 0.05], ["O", "4i", 0.2368, 0, 0.4697], ["O", "8j", 0.0279, 0.2519, 0.7236]], "relaxed_in": "r²SCAN", "before_relaxation": {"source": "a calculated one, made by putting other elements into a structure from the Materials Project or the Crystallography Open Database and relaxing it with the learned potential PET-OMat", "space_group": "C2/m", "cell": {"a": 8.268, "b": 5.462, "c": 6.922, "beta": 93.95}, "sites": [["Li", "2a", 0, 0, 0], ["Ga", "2c", 0, 0, 0.5], ["Se", "4i", 0.3406, 0, 0.2723], ["O", "4i", 0.2325, 0, 0.0664], ["O", "4i", 0.2346, 0, 0.4714], ["O", "8j", 0.0348, 0.2518, 0.7162]]}}, "values": {"formation_energy_eV_per_atom": -1.192, "energy_above_hull_meV_per_atom": 2, "cohesive_energy_eV_per_atom": 3.87, "band_gap_eV": 3.35, "gap_is_direct": false, "least_direct_gap_eV": 3.44, "density_g_per_cm3": 4.23, "volume_Å3_per_atom": 11.85, "magnetic_order": "none", "dimensions_of_bonding": 3, "is_polar": false, "nearest_neighbours_Å": {"Se–O": 1.6, "Ga–O": 1.93, "Li–O": 1.98}, "neighbours": {"Li": "6 O (2 at 1.98 and 4 at 2.28 Å, the nearest two 180° apart) [LiO₆ octahedron, uneven bonds, angles 73 to 107°]", "Ga": "6 O (2 at 1.93 and 4 at 2.00 Å) [GaO₆ octahedron, angles 85 to 95°]", "Se": "4 O (1 at 1.60, 1 at 1.65 and 2 at 1.67 Å) [SeO₄ tetrahedron, angles 106 to 115°]", "O1": "1 Se at 1.60 Å and 1 Li at 1.98 Å", "O2": "1 Se at 1.65 Å and 1 Ga at 1.93 Å (Se–O–Ga 131°)", "O3": "1 Se at 1.67 Å, 1 Ga at 2.00 Å (Se–O–Ga 129°) and 1 Li at 2.28 Å"}, "shortest_distances_of_other_pairs_Å": {"Li–Ga": 3.27}, "lowest_mixture_of_other_formulas": [{"formula": "Ga2(SeO4)3", "space_group": "R-3", "share_of_atoms": 0.708, "formation_energy_eV_per_atom": -1.039, "structure_is_by_analogy": true}, {"formula": "Li2SeO4", "space_group": "R-3", "share_of_atoms": 0.292, "formation_energy_eV_per_atom": -1.569, "structure_is_from": "the Materials Project"}], "energy_above_that_mixture_meV_per_atom": 2}, "notes_on_the_results": {"notes": ["DFT reaches this structure both by itself and after a learned potential has taken the relaxation's first steps. No distortion of lower symmetry was looked for, except any that an order of spins or orbitals brings, so the crystal may be unstable against one.", "The relaxed crystal is itself among the listed phases, one built by analogy with a form of NaGaSe₂O₈.", "No moments survive from a start with parallel spins.", "The band gap is indirect, from the zone-boundary point k = (1, 0, 0) to Γ. The least direct gap lies at Γ. Here k is in the reciprocal axes of the conventional cell."]}, "run_times": {"relaxation_and_ground_state": ["The learned potential PET-MAD, first guess at the structure, which DFT may not use (12 atoms): 9 s on 4 vCPUs (Intel Xeon).", "r²SCAN single point, 3 runs (12 atoms): from 12 s to 17 s (both of those: 60 k-points, spin-polarised) on 4 vCPUs (Intel Xeon), summing to 43 s.", "r²SCAN relaxation, 3 runs (12 atoms): from 9 s (48 k-points, 2 steps) to 19 s (48 k-points, 8 steps) on 4 vCPUs (Intel Xeon), summing to 45 s.", "r²SCAN single point with band energies (12 atoms, 60 k-points, bands at 149 k-points): 8 s on 16 vCPUs (Intel Xeon).", "r²SCAN single point with band energies (12 atoms, 60 k-points, bands at 21 k-points): 8 s on 4 vCPUs (Intel Xeon).", "Together these used 9.1 vCPU-minutes."]}}